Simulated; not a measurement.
{"formula": "Cs3Ce2ScTe6", "space_group": "C2/m", "property": "Bader charges", "method": {"name": "r²SCAN+rVV10, with Bader's analysis of the density", "program": "our DFT code", "known_error": "In our tests on over 100 crystals, our DFT code's and VASP's mean charges of an element differed by 0.01 e in the median, and by about 0.3 e at most, in perchlorates, where our DFT code's match a calculation with all the electrons."}, "notes": ["A Bader charge is not an oxidation state: in a salt it's usually smaller, and in an alloy it also counts how the atoms share the space.", "Our own script averages the atoms' charges, and gives any maximum of the density on a bond between two like atoms of a non-metal or metalloid to those atoms.", "The values leave out spin–orbit coupling.", "The remaining notes are on the crystal's structure and ground state.", "r²SCAN leaves the 4f electron of trivalent Ce at the Fermi level, which can make an insulator a metal. A partly filled 4f shell has several states in r²SCAN, and a calculation can end in one that is up to 0.1 eV per atom above the lowest.", "r²SCAN+rVV10 can choose the wrong magnetic order, or give one to a crystal that really has none."], "caution": "The crystal's structure or ground state is in some doubt; see the notes after the results.", "values": {"mean_charges_e": {"Cs": 0.75, "Ce": 1.71, "Sc": 1.74, "Te": -1.24}, "mean_basin_volumes_Å3": {"Cs": 40.4, "Ce": 23.1, "Sc": 12.5, "Te": 49.8}}, "structure": {"cell": {"a": 7.915, "b": 13.703, "c": 9.215, "beta": 106.66}, "sites": [["Cs", "2a", 0, 0, 0], ["Cs", "4g", 0, 0.3262, 0], ["Ce", "4h", 0, 0.1659, 0.5], ["Sc", "2d", 0, 0.5, 0.5], ["Te", "4i", 0.2515, 0, 0.6939], ["Te", "8j", 0.22, 0.3433, 0.6902]], "relaxed_in": "r²SCAN+rVV10", "starting_structure": "a calculated one from the Alexandria database"}, "ground_state": {"method": "r²SCAN+rVV10", "program": "our DFT code", "energy_above_hull_meV_per_atom": 15, "magnetic_order": "antiferromagnetic"}, "notes_on_the_results": {"notes": ["The remaining notes are on the crystal's structure and ground state.", "Beside the open 4f shell of trivalent Ce, the gap in r²SCAN+rVV10 usually opens at the 4f levels, and one of this size was typically a third of HSE06's in our tests."]}, "run_times": {"this_property": ["Our DFT code, r²SCAN+rVV10 single point with Bader charges (12 atoms, 100 k-points, spin-polarised): 2.2 min on 16 vCPUs (Intel Xeon)."]}}